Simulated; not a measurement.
{"formula": "SnTe2", "space_group": "I4/mmm", "property": "relaxed structure and formation energy", "method": {"name": "r²SCAN+rVV10", "program": "dft", "known_error": "On layered crystals in our tests, it missed measured formation enthalpies by 0.08 eV per atom and volumes by 1.9% on average. Its competing phases and elements may have used any of our builds. Put on one zero, their energies agreed within 0.13 meV per atom in nine of ten, but about one magnetic run in fifty ended in another state."}, "notes": ["A learned potential took the relaxation's first steps, and DFT finished it. No distortion of lower symmetry was looked for, except any that an order of spins or orbitals brings, so the crystal may be unstable against one.", "The values with spin–orbit coupling rest on a further run, with no atom moved. All the others leave it out.", "The hull is built from a list of measured and predicted phases of these elements, in the same method. Most of those were relaxed by a learned potential and then loosely by DFT, which in a few left the potential's cell as it was.", "The states at the Fermi level are averaged over about 0.1 eV.", "A label such as Te1 counts that element's sites, in the structure's order.", "The formation energy is relative to grey Sn and trigonal Te."], "values": {"formation_energy_eV_per_atom": -0.117, "energy_above_hull_meV_per_atom": 79, "cohesive_energy_eV_per_atom": 2.94, "band_gap_eV": 0.0, "states_at_fermi_level_per_eV_per_atom": 0.63, "unenhanced_sommerfeld_coefficient_mJ_per_K2_per_mol_of_atoms": 1.48, "density_g_per_cm3": 6.59, "volume_Å3_per_atom": 31.41, "magnetic_order": "none", "formation_energy_with_spin_orbit_eV_per_atom": -0.114, "band_gap_with_spin_orbit_eV": 0.0, "states_at_fermi_level_with_spin_orbit_per_eV_per_atom": 0.56, "dimensions_of_bonding": 2, "is_polar": false, "nearest_neighbours_Å": {"Sn–Te": 2.98, "Te–Te": 3.09}, "neighbours": {"Sn": "5 Te (1 at 2.98 and 4 at 3.12 Å)", "Te1": "4 Te at 3.09 Å", "Te2": "5 Sn (1 at 2.98 and 4 at 3.12 Å)"}, "lowest_mixture_of_other_formulas": [{"formula": "Sn3Te4", "space_group": "R-3m", "share_of_atoms": 0.778, "formation_energy_eV_per_atom": -0.252, "structure_is_from": "Alexandria"}, {"formula": "Te", "share_of_atoms": 0.222}], "energy_above_that_mixture_meV_per_atom": 79}, "structure": {"cell": {"a": 4.364, "c": 19.792}, "sites": [["Sn", "4e", 0, 0, 0.1633], ["Te", "4c", 0, 0.5, 0], ["Te", "4e", 0, 0, 0.3139]], "relaxed_in": "r²SCAN+rVV10", "before_relaxation": {"source": "a calculated one from the Alexandria database", "space_group": "I4/mmm", "cell": {"a": 4.399, "c": 20.238}, "sites": [["Sn", "4e", 0, 0, 0.1641], ["Te", "4c", 0, 0.5, 0], ["Te", "4e", 0, 0, 0.3126]]}}, "notes_on_the_results": {"notes": ["Through its 5 Te, Sn shares edges with 8 Sn, and corners with 4 Sn (Sn–Te–Sn 163°).", "The strongest bonds, judged by their lengths, form layers, and the shortest contact between those is Sn–Te at 3.90 Å.", "Another structure of this formula, one built by analogy with a form of SnS₂, in space group P6_3mc, lies 36 meV per atom below the crystal. That structure has a formation energy of −0.153 eV per atom and 31.8 Å³ per atom, and is listed with 6 atoms in its primitive cell. On its own mesh of k-points, that structure's gap is zero in r²SCAN+rVV10.", "No lower state came from starting with parallel or opposed spins."]}, "run_times": {"relaxation_and_ground_state": ["The learned potential PET-MAD, first guess at the structure, which DFT may not use (6 atoms): 13 s on 4 vCPUs (AMD EPYC).", "r²SCAN+rVV10 single point, 8 runs: from 7 s (6 atoms, 243 k-points, light settings) to 22 s (6 atoms, 243 k-points, spin-polarised, light settings) on 4 vCPUs (AMD EPYC), summing to 1.7 min.", "r²SCAN+rVV10 single point, 2 runs (12 atoms, 100 k-points, spin-polarised, light settings): 10 to 13 s each on 16 vCPUs (AMD EPYC).", "r²SCAN+rVV10 relaxation, 2 runs (6 atoms, 7 steps): 10 s (243 k-points) and 15 s (512 k-points) on 16 vCPUs (AMD EPYC).", "r²SCAN+rVV10 single point with band energies (6 atoms, 243 k-points, bands at 127 k-points): 6 s on 16 vCPUs (AMD EPYC).", "r²SCAN+rVV10 single point with density of states (6 atoms, 147 k-points, 1,176-point k-mesh for the density of states): 14 s on 4 vCPUs (AMD EPYC).", "r²SCAN+rVV10+SOC single point with density of states (6 atoms, 147 k-points, 1,176-point k-mesh for the density of states): 17 s on 16 vCPUs (AMD EPYC).", "Together these used 27 vCPU-minutes."]}}